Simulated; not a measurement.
{"formula": "C4H12N2O10Se2V2", "space_group": "P2_1/c", "property": "Bader charges", "method": {"name": "r²SCAN+rVV10, with Bader's analysis of the density", "program": "our DFT code", "known_error": "In our tests on over 100 crystals, our DFT code's and VASP's mean charges of an element differed by 0.01 e in the median, and by about 0.3 e at most, in perchlorates, where our DFT code's match a calculation with all the electrons."}, "notes": ["Sites are numbered by element in the order of the structure's list, and are given only where an element's atoms differ by 0.05 e or more.", "A Bader charge is not an oxidation state: in a salt it's usually smaller, and in an alloy it also counts how the atoms share the space.", "Our own script averages the atoms' charges, and gives any maximum of the density on a bond between two like atoms of a non-metal or metalloid to those atoms.", "The remaining notes are on the crystal's structure and ground state.", "The gap in r²SCAN+rVV10 is typically 20 to 30% too narrow, by our tests."], "structure": {"cell": {"a": 10.071, "b": 6.117, "c": 10.606, "beta": 116.2}, "sites": [["N", "4e", 0.1514, 0.0391, 0.0346], ["H", "4e", 0.0016, 0.1389, 0.8337], ["H", "4e", 0.0365, 0.1898, 0.5565], ["H", "4e", 0.1035, 0.6008, 0.3389], ["H", "4e", 0.1625, 0.1857, 0.2173], ["H", "4e", 0.2062, 0.6006, 0.5896], ["H", "4e", 0.2367, 0.1375, 0.0374], ["V", "4e", 0.3497, 0.5264, 0.9875], ["C", "4e", 0.044, 0.5154, 0.3881], ["C", "4e", 0.0787, 0.1553, 0.1106], ["O", "4e", 0.1723, 0.014, 0.4166], ["O", "4e", 0.3385, 0.693, 0.1648], ["O", "4e", 0.3568, 0.6745, 0.4243], ["O", "4e", 0.4034, 0.2244, 0.6159], ["O", "4e", 0.4106, 0.0876, 0.3804], ["Se", "4e", 0.4483, 0.5955, 0.327]], "relaxed_in": "r²SCAN+rVV10", "starting_structure": "a measured one from the Crystallography Open Database"}, "values": {"mean_charges_e": {"N": -1.14, "H": 0.23, "V": 2.27, "C": 0.29, "O": -1.05, "Se": 2.13}, "charges_of_unlike_sites_e": {"H1": 0.07, "H2": 0.09, "H3": 0.11, "H4": 0.12, "H5": 0.51, "H6": 0.52, "O1": -0.88, "O2": -1.15, "O3": -1.12, "O4": -1.13, "O5": -0.96}, "mean_basin_volumes_Å3": {"N": 10.1, "H": 4.6, "V": 6.6, "C": 7.8, "O": 14.5, "Se": 13.6}}, "ground_state": {"method": "r²SCAN+rVV10", "program": "our DFT code", "energy_above_hull_meV_per_atom": 232, "magnetic_order": "none"}, "run_times": {"this_property": ["Our DFT code, r²SCAN+rVV10 single point with Bader charges (64 atoms, 72 k-points): 57 s on 16 vCPUs (AMD EPYC)."]}}